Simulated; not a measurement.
{"formula": "FeIr2", "space_group": "Cmcm", "property": "orbital make-up of the electronic states", "method": {"name": "r²SCAN, with Löwdin's projections of the states", "program": "our DFT code", "known_error": "In our tests on 61 crystals, our DFT code and VASP agreed within 0.05 eV on a centre and 1 point on a share nine times in ten, but another choice of orbitals often changes a share by 10 to 60% of itself, and typically moves a centre by 0.1 eV, or by 0.3 for an early metal's d and 0.7 for a metal's p."}, "notes": ["Our DFT code projects the states on free atoms' orbitals, made orthogonal by Löwdin's method, and our own script averages over energy, so counts and shares are approximate.", "A shell's centre is the mean energy of the middle 80% of its filled states, over all its element's atoms, and its marks are the means around their 10% and 90% points. Its count includes its share of the bonds, so a formally empty shell has one too.", "Energies are from the Fermi level, and states are counted down to −12 eV. A shell may have gaps between its marks, so its centre is a mean and needn't be a level. Weight in a distant band can pull a mark far out, and the centre too.", "Densities of states are of both spins, and are converged to about 5%, except beside narrow peaks and in dips. Those at the Fermi level are averaged over about 0.1 eV, so beside a steep edge they take in its tail.", "The rest of the states lies in shells that aren't named, such as most elements' outer s, or in no orbital, as between the atoms. Most metals' empty p shells aren't projected on, so their neighbours' counts and shares take in part of that weight.", "These states are calculated without spin–orbit coupling, which would split Ir 5d.", "The remaining notes are on the crystal's structure and ground state.", "r²SCAN puts the magnetic metals Cr, Fe and Co too low in energy beside many of their compounds, so one that has been made can seem unstable, most of all where that element is among its competing phases.", "r²SCAN can give a metal moments that are too large, or that the real one lacks, and can choose the wrong order."], "caution": "The crystal's structure or ground state is in some doubt; see the notes after the results.", "structure": {"cell": {"a": 3.709, "b": 11.455, "c": 3.842}, "sites": [["Fe", "4c", 0, 0.0854, 0.25], ["Ir", "4c", 0, 0.4184, 0.25], ["Ir", "4c", 0, 0.7492, 0.25]], "relaxed_in": "r²SCAN", "starting_structure": "a calculated one from the Alexandria database"}, "values": {"filled_shells": {"Fe 3d": {"electrons_per_atom": 6.5, "centre_eV": -3.52, "lower_mark_eV": -5.8, "upper_mark_eV": -1.0}, "Ir 5d": {"electrons_per_atom": 7.9, "centre_eV": -3.65, "lower_mark_eV": -6.4, "upper_mark_eV": -0.9}}, "states_at_the_fermi_level_per_eV_per_atom": 0.81, "mean_states_per_eV_per_atom_in_ranges_from_the_fermi_level": {"−1.5 to 0 eV": 0.96, "−0.3 to 0 eV": 0.84, "0 to 0.3 eV": 0.76, "0 to 1.5 eV": 1.06}, "shares_at_the_fermi_level_percent": {"Ir 5d": 65, "Fe 3d": 26, "the rest": 9}, "states_at_the_fermi_level_per_eV_per_atom_of_its_element": {"Fe 3d": 0.64, "Ir 5d": 0.79}}, "ground_state": {"method": "r²SCAN", "program": "our DFT code", "energy_above_hull_meV_per_atom": 52, "magnetic_order": "antiferromagnetic"}, "notes_on_the_results": {"notes": ["Within 1.5 eV of the Fermi level the density of states, per eV and atom and averaged over about 0.1 eV, is highest (1.62) at +1.35 eV. Within 1.5 eV of the Fermi level it is lowest (0.74) at +0.15 eV.", "The remaining notes are on the crystal's structure and ground state.", "In its magnetic order, a distortion shifts atoms by up to 0.01 Å, which is averaged out in the structure that is given."]}, "run_times": {"this_property": ["Our DFT code, r²SCAN single point with density of states (12 atoms, 500 k-points, 3,249-point k-mesh for the density of states, spin-polarised): 2.0 min on 16 vCPUs (AMD EPYC)."]}}